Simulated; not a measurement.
{"material": "Al0.75Sc0.25N with Si on 6.25% of the cation sites and compensating vacancies on 2.08% of the cation sites, as a (0001) film at +2% biaxial strain", "series": ["Al0.75Sc0.25N with 3 X on cation sites and 1 cation vacancy, in a cell of 48 formula units, as a film at +2% strain: the element X changes", "Al0.75Sc0.25N with 3 Si on cation sites and 1 cation vacancy, in a cell of 48 formula units, as a film: the strain changes"], "method": "Plane-wave PAW DFT in our DFT code, with static nuclei, in a neutral periodic cell of 48 formula units, Al32Sc12Si3N48. Structures were searched with the learned potential PET-MAD, which also proposed the steps, and relaxed on r²SCAN+rVV10's forces at the k-point (¼, ¼, ¼). Values in r²SCAN, PBEsol and LDA are each relaxed again in that functional, on its own lattice, and HSE06's are single points on the r²SCAN+rVV10 structures. Energies, gaps and charges are taken on four k-points that include Γ, after a search for lower electronic states, which also tries spin in the main method, and in the others if the gap is narrow. A gap is between the last filled and the first empty level there, a defect's included. The smooth cutoff is centred at 570 eV, or 510 eV in HSE06. The film is a bulk cell with no surfaces, whose plane is held at this strain from the same composition's stress-free wurtzite phase (positive is tensile). Its height is free. The cations are in one fixed quasi-random arrangement. Coordinations are Hoppe's effective ones, with their weighted bond lengths. The dopants' and vacancies' sites aren't searched again in the reversed state, so it can differ in energy. Uniform reversal is a climbing elastic band on which the columns of atoms along c are held in step. The atoms are otherwise free. A barrier is its top over the starting state. That top wasn't tested for a second unstable direction, so a lower way may lie beside it. The polarisation is half the charge that a reversal moves along c, by Berry phases. Those phases, and the images' and the reversed state's energies, are at (¼, ¼, ¼). The steepest slope is the field along c at which the band's own path would run downhill throughout. Nothing is relaxed in a field, so it only estimates the intrinsic coercive field. Real films switch by nuclei and moving walls, at lower fields. The free path holds no atoms, and its barrier depends on the cell's size. It was searched with PET-MAD, on which its way between the saddles rests. The other methods have only the saddle that is highest in the main one.", "known_errors": ["The checks against measurements give mean differences, for r²SCAN+rVV10 unless another method is named. Our marks were set beforehand. A value's is in brackets, and changes between compositions or stresses have to be within 50% of their size, with 80% going the right way.", "The polarisation, against the remanent one of AlScN, AlBN, AlYN, AlGdN, GaScN and ZnMgO films: 7% off on 15 values (mark 10%); the changes are 37% off; 6 of 6 go the right way. This met our marks.", "The steepest slope of a uniform reversal's energy against its polarisation, in stress-free cells, against alloy films' coercive fields: 4.0 times as large on 9 values (mark 50%). This missed our marks. In clamped AlScN it's 6 times. Films switch by nuclei and moving walls.", "That slope's relative changes, against those of coercive fields: the changes are 39% off; 12 of 14 go the right way. This met our marks.", "Barriers have no measured values. Other dopants weren't checked, nor the effects of vacancies.", "VASP's r²SCAN+rVV10 differs by 1% on 6 barriers (of 228 meV per formula unit on average).", "In undoped crystals, on 24 barriers (of 409 meV per formula unit on average), the differences from the RPA are 3% for r²SCAN+rVV10, 4% for r²SCAN, 8% for PBEsol, 4% for LDA and 2% for HSE06.", "The free path is searched twice, the second time harder, and the lower sound one is kept. ", "Our DFT code warns that the Berry phases' mesh is coarse, but 2×2×4 k-points changed 7 polarisations by 0.2% at most.", "Another quasi-random arrangement of the dopants changed 12 uniform barriers by 4% on average, and 19 meV per formula unit at most."], "starting_state": {"r²SCAN+rVV10": {"a_A": 3.277, "c_A": 4.887, "c_over_a": 1.491, "mean_u": 0.4022, "least_and_most_buckling_of_a_column_A": [0.02, 0.65], "volume_per_cation_site_A3": 22.72, "by_element": {"Al": {"coordination": 3.9, "bond_A": 1.912, "bader_charge_e": 2.49}, "Sc": {"coordination": 4.1, "bond_A": 2.098, "bader_charge_e": 1.9}, "Si": {"coordination": 3.8, "bond_A": 1.781, "bader_charge_e": 3.12}, "N": {"coordination": 3.6, "bond_A": 1.927, "bader_charge_e": -2.33}}, "mean_stress_in_the_plane_GPa": 6.4}, "gap_eV": {"r²SCAN+rVV10": 3.05, "HSE06": 3.93}}, "uniform_reversal": {"by the layered hexagonal structure": {"motion": "Each buckled layer flattens, and buckles the other way.", "barrier_meV_per_formula_unit": {"r²SCAN+rVV10": 171.2, "r²SCAN": 181.3, "PBEsol": 134.2, "LDA": 127.9, "HSE06": 171.7}, "polarisation_uC_per_cm2": {"r²SCAN+rVV10": 104.9, "r²SCAN": 105.7, "PBEsol": 102.6, "LDA": 103.0}, "steepest_slope_as_a_field_there_and_back_MV_per_cm": {"r²SCAN+rVV10": [18.8, 19.5], "r²SCAN": [19.5, 20.4], "PBEsol": [15.3, 15.7], "LDA": [15.2, 15.4]}, "reversed_state's_energy_meV_per_formula_unit": {"r²SCAN+rVV10": 0.5, "r²SCAN": 0.6, "PBEsol": 0.1, "LDA": 0.0}, "r²SCAN+rVV10": {"anions'_mean_travel_against_the_cations_A": 0.966, "effective_charge_of_an_anion_over_that_travel_e": -3.08, "images": {"charge_switched_uC_per_cm2": [0.0, 6.7, 16.0, 28.4, 46.8, 73.6, 104.8, 137.8, 163.6, 181.3, 193.7, 203.0, 209.8], "energy_meV_per_formula_unit": [0.0, 7.1, 28.7, 61.6, 105.4, 151.3, 170.9, 149.8, 107.2, 66.2, 32.4, 8.9, 0.5], "largest_force_left_eV_per_A": 0.03}}, "top": {"r²SCAN+rVV10": {"a_A": 3.277, "c_A": 4.39, "c_over_a": 1.34, "mean_u": 0.5004, "least_and_most_buckling_of_a_column_A": [-0.03, 0.05], "volume_per_cation_site_A3": 20.41, "by_element": {"Al": {"coordination": 3.9, "bond_A": 1.899, "bader_charge_e": 2.52}, "Sc": {"coordination": 4.6, "bond_A": 2.064, "bader_charge_e": 1.87}, "Si": {"coordination": 3.4, "bond_A": 1.739, "bader_charge_e": 3.15}, "N": {"coordination": 3.8, "bond_A": 1.916, "bader_charge_e": -2.34}}, "mean_stress_in_the_plane_GPa": -13.9}, "gap_eV": {"r²SCAN+rVV10": 2.22, "HSE06": 3.05}}}}, "lowest_free_path_found": {"search": "PET-MAD relaxed 10 paths, towards 1 reversed state. The one that was kept, by its r²SCAN+rVV10 top, began as the route by the layered hexagonal structure, taken by single columns. It has 16 high summits in PET-MAD, of which r²SCAN+rVV10 refined 1.", "barrier_meV_per_formula_unit": {"r²SCAN+rVV10": 56.8, "r²SCAN": 56.0, "PBEsol": 52.5, "LDA": 53.2, "HSE06": 55.2}, "r²SCAN+rVV10": {"barrier_eV_per_cell": 2.73, "barrier_over_the_lowest_uniform_one": 0.33, "columns_at_the_top": {"under a fifth of the way": 16, "on their way": 1, "over four fifths of the way": 7}}, "top": {"r²SCAN+rVV10": {"a_A": 3.277, "c_A": 4.865, "c_over_a": 1.485, "mean_u": 0.4701, "least_and_most_buckling_of_a_column_A": [-0.55, 0.63], "volume_per_cation_site_A3": 22.62, "by_element": {"Al": {"coordination": 3.9, "bond_A": 1.904, "bader_charge_e": 2.5}, "Sc": {"coordination": 4.1, "bond_A": 2.095, "bader_charge_e": 1.9}, "Si": {"coordination": 3.8, "bond_A": 1.772, "bader_charge_e": 3.13}, "N": {"coordination": 3.6, "bond_A": 1.919, "bader_charge_e": -2.33}}, "mean_stress_in_the_plane_GPa": 3.8}, "gap_eV": {"r²SCAN+rVV10": 3.11, "HSE06": 4.0}}}, "changes": {"from": "Al0.75Sc0.25N with Si on 6.25% of the cation sites and compensating vacancies on 2.08% of the cation sites, as a (0001) film at 0% biaxial strain", "the barrier to uniform reversal by the layered hexagonal structure, in meV per formula unit": {"r²SCAN+rVV10": -114.1, "r²SCAN": -112.7, "PBEsol": -110.5, "LDA": -114.4, "HSE06": -113.2, "methods_agree_on_the_sign": "yes"}, "the barrier on the lowest free path found, in meV per formula unit": {"r²SCAN+rVV10": -14.4, "r²SCAN": -13.5, "PBEsol": -14.8, "LDA": -16.1, "HSE06": -13.5, "methods_agree_on_the_sign": "yes"}, "the polarisation that reverses by the layered hexagonal structure, in μC/cm²": {"r²SCAN+rVV10": -11.7, "r²SCAN": -11.2, "PBEsol": -12.8, "LDA": -13.5, "methods_agree_on_the_sign": "yes"}}, "r²SCAN+rVV10_structure_at_the_top_by_the_layered_hexagonal_structure": {"cell_A": [[9.83, 0.0, 0.0], [0.0, 11.351, 0.0], [0.0, 0.0, 8.781]], "fractional_positions": {"Al": "0.9955 0.0055 0.9718; 0.1546 0.2538 0.9749; 0.9976 0.1633 0.2269; 0.1625 0.4165 0.2202; 0.9954 0.0016 0.4788; 0.1550 0.2514 0.4761; 0.9919 0.1703 0.7238; 0.1575 0.4154 0.7255; 0.9942 0.4984 0.9711; 0.1590 0.9193 0.2284; 0.9971 0.5004 0.4759; 0.1610 0.7506 0.4802; 0.9937 0.6628 0.7194; 0.1594 0.9189 0.7223; 0.3253 0.1700 0.2303; 0.5045 0.2495 0.4603; 0.3354 0.4971 0.9861; 0.5065 0.7430 0.9688; 0.5033 0.9212 0.2285; 0.5063 0.7499 0.4784; 0.5078 0.9136 0.7225; 0.8314 0.2529 0.9790; 0.6681 0.1573 0.2339; 0.6742 0.9977 0.4789; 0.8313 0.2476 0.4710; 0.6702 0.1672 0.7213; 0.8347 0.7463 0.9622; 0.8422 0.9159 0.2296; 0.6636 0.4953 0.4373; 0.8360 0.7498 0.4854; 0.6767 0.6616 0.7186; 0.8376 0.9158 0.7211", "Sc": "0.1578 0.7508 0.9686; 0.3336 0.0011 0.9777; 0.5024 0.2664 0.0109; 0.3336 0.9985 0.4757; 0.3304 0.1736 0.7267; 0.5135 0.4185 0.7219; 0.3328 0.6671 0.2224; 0.3384 0.4867 0.4523; 0.3339 0.6643 0.7213; 0.6746 0.9981 0.9741; 0.8422 0.4120 0.2300; 0.6743 0.6753 0.2288", "Si": "0.0018 0.6702 0.2289; 0.8332 0.4183 0.7169; 0.6665 0.5022 0.0069", "N": "0.9992 0.0029 0.2269; 0.1547 0.2511 0.2251; 0.9940 0.1648 0.4794; 0.1488 0.4118 0.4713; 0.9965 0.0052 0.7240; 0.1463 0.2563 0.7264; 0.9915 0.1693 0.9718; 0.1570 0.4184 0.9754; 0.0090 0.5194 0.2255; 0.1460 0.7539 0.2290; 0.9983 0.6635 0.4777; 0.1513 0.9125 0.4753; 0.9881 0.4951 0.7228; 0.1494 0.7538 0.7204; 0.9857 0.6565 0.9718; 0.1530 0.9249 0.9752; 0.3295 0.9978 0.2278; 0.5012 0.2252 0.2388; 0.3252 0.1802 0.4727; 0.5183 0.4096 0.4847; 0.3337 0.9873 0.7242; 0.5115 0.2436 0.7217; 0.3197 0.1797 0.9830; 0.5145 0.4423 0.9641; 0.3235 0.4919 0.2153; 0.5027 0.7629 0.2258; 0.3330 0.6768 0.4737; 0.5154 0.9122 0.4798; 0.3199 0.4894 0.7303; 0.5194 0.7487 0.7223; 0.3412 0.6642 0.9726; 0.5047 0.9030 0.9714; 0.6746 0.9931 0.2317; 0.8321 0.2355 0.2292; 0.6717 0.1619 0.4807; 0.8333 0.4158 0.4745; 0.6744 0.9999 0.7213; 0.8318 0.2640 0.7225; 0.6752 0.1732 0.9745; 0.8248 0.4200 0.9722; 0.6710 0.5001 0.2155; 0.8587 0.7536 0.2286; 0.6720 0.6622 0.4742; 0.8367 0.9133 0.4776; 0.6971 0.5042 0.7290; 0.8350 0.7506 0.7203; 0.6736 0.6578 0.9722; 0.8486 0.9057 0.9733"}}, "run_times": ["one route's r²SCAN+rVV10 relaxations and elastic bands in our DFT code, with starts and steps from PET-MAD (95 atoms): 556 s on 8 vCPUs (AMD EPYC 9755).", "a search for paths with PET-MAD, and its r²SCAN+rVV10 saddles in our DFT code, 2 runs (95 atoms): 2,846 to 7,069 s each on 16 vCPUs (AMD EPYC 9755).", "r²SCAN+rVV10 single points in our DFT code, with a search for lower electronic states and Bader charges (95 atoms): 600 s on 8 vCPUs (AMD EPYC 9755).", "the phases, bands and saddle relaxed again in r²SCAN, in our DFT code, with steps from PET-MAD (95 atoms): 543 s on 8 vCPUs (AMD EPYC 9755).", "r²SCAN single points in our DFT code, with a search for lower electronic states (95 atoms): 230 s on 8 vCPUs (Intel Xeon 6975P-C).", "the phases, bands and saddle relaxed again in PBEsol, in our DFT code, with steps from PET-MAD (95 atoms): 405 s on 8 vCPUs (AMD EPYC 9755).", "PBEsol single points in our DFT code, with a search for lower electronic states (95 atoms): 49 s on 8 vCPUs (AMD EPYC 9755).", "the phases, bands and saddle relaxed again in LDA, in our DFT code, with steps from PET-MAD (95 atoms): 283 s on 8 vCPUs (AMD EPYC 9755).", "LDA single points in our DFT code, with a search for lower electronic states (95 atoms): 40 s on 8 vCPUs (AMD EPYC 9755).", "HSE06 single points in our DFT code, with a search for lower electronic states (95 atoms): 29 s on one H100.", "r²SCAN+rVV10 single points in our DFT code, with a search for lower electronic states and Berry phases (95 atoms): 430 s on 8 vCPUs (AMD EPYC 9755).", "r²SCAN single points in our DFT code, with a search for lower electronic states and Berry phases (95 atoms): 423 s on 8 vCPUs (AMD EPYC 9755).", "PBEsol single points in our DFT code, with a search for lower electronic states and Berry phases (95 atoms): 92 s on 8 vCPUs (AMD EPYC 9755).", "LDA single points in our DFT code, with a search for lower electronic states and Berry phases (95 atoms): 78 s on 8 vCPUs (AMD EPYC 9755)."]}